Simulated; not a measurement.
{"formula": "Pd8Si2Bi", "space_group": "C2/m", "property": "electric field gradients and quadrupole couplings", "method": {"name": "r²SCAN", "program": "our DFT code", "known_error": "In our tests on 74 crystals, 83 quadrupole couplings of various elements lay typically 10% from the measured ones, and within 25% four times in five, though small ones can be far off."}, "notes": ["The gradients are for atoms at rest. Vzz is the tensor's principal value of largest size. A coupling is the size of eQVzz/h, for the isotope's tabulated quadrupole moment Q (Stone, IAEA, INDC(NDS)-0833, 2021, and for Bi arXiv:2503.19488). A site's number counts its element's sites in the structure's order. The gradients are calculated with harder PAW data than usual, which can change the gradients at elements other than Bi by about a tenth.", "Spin–orbit coupling is left out, which can move the gradients at and beside Bi. In our tests it moved some heavy elements' by next to nothing, and Bi's in Bi₂Se₃ by over half."], "caution": "Some of these results are doubtful; see the notes after them.", "structure": {"cell": {"a": 15.117, "b": 3.837, "c": 6.382, "beta": 111.19}, "sites": [["Pd", "4i", 0.0969, 0, 0.4781], ["Pd", "4i", 0.1791, 0, 0.952], ["Pd", "4i", 0.2989, 0, 0.6829], ["Pd", "4i", 0.46, 0, 0.2647], ["Si", "4i", 0.3084, 0, 0.3093], ["Bi", "2a", 0, 0, 0]], "relaxed_in": "r²SCAN", "starting_structure": "a calculated one from the Alexandria database"}, "values": {"sites": {"Pd1": {"Vzz_1e21_V_per_m2": -3.52, "asymmetry": 0.55, "isotope": "105Pd", "quadrupole_coupling_size_MHz": 56.2, "highest_NQR_line_MHz": 16.0}, "Pd2": {"Vzz_1e21_V_per_m2": 2.22, "asymmetry": 0.62, "isotope": "105Pd", "quadrupole_coupling_size_MHz": 35.4, "highest_NQR_line_MHz": 9.95}, "Pd3": {"Vzz_1e21_V_per_m2": 2.25, "asymmetry": 0.37, "isotope": "105Pd", "quadrupole_coupling_size_MHz": 35.9, "highest_NQR_line_MHz": 10.5}, "Pd4": {"Vzz_1e21_V_per_m2": 6.9, "asymmetry": 0.3, "isotope": "105Pd", "quadrupole_coupling_size_MHz": 110, "highest_NQR_line_MHz": 32.4}, "Si": {"Vzz_1e21_V_per_m2": -0.88, "asymmetry": 0.26}, "Bi": {"Vzz_1e21_V_per_m2": -32.7, "asymmetry": 0.45, "Vzz_axis": "at 44° to its shortest bond (to Pd)", "isotope": "209Bi", "quadrupole_coupling_size_MHz": 334, "highest_NQR_line_MHz": 54.7}}}, "ground_state": {"method": "r²SCAN", "program": "our DFT code", "energy_above_hull_meV_per_atom": 13, "magnetic_order": "none"}, "notes_on_the_results": {"notes": ["By Löwdin's projections, Bi's p orbital along the axis of Vzz holds 1.14 electrons, and the two across it 1.04 each on average. These counts move charge from anions to cations, so they compare only between sites with like neighbours, and to about 0.03 electron. In our tests an imbalance of under 0.2 electron followed the gradient poorly.", "The gradient at Pd1, Pd2, Pd3 and Pd4 is what is left of large parts that cancel. In our repeats of gradients over 0.3 × 10²¹ V/m² that passed our other checks, our DFT code's and VASP's sizes differed by over a quarter at 3 of 36 sites of Pd and 12 of 55 of Pt.", "At Pd1, Pd2, Pd3, Pd4 and Si, a coarser mesh of k-points may change the gradient by up to a quarter, or by 0.04 × 10²¹ V/m² where it is small."]}, "run_times": {"this_property": ["Our DFT code, r²SCAN single point with electric field gradients, 2 runs (11 atoms, 800 eV cutoff): 33 s (588 k-points) and 62 s (1,250 k-points) on 16 vCPUs (AMD EPYC).", "Our DFT code, r²SCAN single point (11 atoms, 588 k-points): 21 s on 16 vCPUs (AMD EPYC).", "Together these used 31 vCPU-minutes."]}}